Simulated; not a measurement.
{"formula": "La3Mn2Ge7", "space_group": "Cmmm", "property": "Bader charges", "method": {"name": "r²SCAN, with Bader's analysis of the density", "program": "our DFT code", "known_error": "In our tests on over 100 crystals, our DFT code's and VASP's mean charges of an element differed by 0.01 e in the median, and by about 0.3 e at most, in perchlorates, where our DFT code's match a calculation with all the electrons."}, "notes": ["Sites are numbered by element in the order of the structure's list, and are given only where an element's atoms differ by 0.05 e or more.", "A Bader charge is not an oxidation state: in a salt it's usually smaller, and in an alloy it also counts how the atoms share the space.", "Our own script averages the atoms' charges, and gives any maximum of the density on a bond between two like atoms of a non-metal or metalloid to those atoms.", "Electrons between the atoms, as in an electride, count as an atom's unless the density has a maximum there.", "The remaining notes are on the crystal's structure and ground state.", "A non-collinear magnetic order, of which none was calculated, may be lower.", "r²SCAN can give a metal moments that are too large, or that the real one lacks, and can choose the wrong order."], "values": {"mean_charges_e": {"La": 1.48, "Mn": 0.3, "Ge": -0.72}, "charges_of_unlike_sites_e": {"La1": 1.43, "La2": 1.5, "Ge1": -0.39, "Ge2": -1.0, "Ge3": -0.65, "Ge4": -0.67}, "mean_basin_volumes_Å3": {"La": 22.1, "Mn": 14.1, "Ge": 23.2}}, "structure": {"cell": {"a": 4.381, "b": 26.177, "c": 4.481}, "sites": [["La", "2a", 0, 0, 0], ["La", "4j", 0, 0.3165, 0.5], ["Mn", "4i", 0, 0.1276, 0], ["Ge", "2c", 0.5, 0, 0.5], ["Ge", "4i", 0, 0.2231, 0], ["Ge", "4i", 0, 0.4138, 0], ["Ge", "4j", 0, 0.0879, 0.5]], "relaxed_in": "r²SCAN", "starting_structure": "a calculated one from the Alexandria database"}, "ground_state": {"method": "r²SCAN", "program": "our DFT code", "energy_above_hull_meV_per_atom": 91, "magnetic_order": "antiferromagnetic"}, "run_times": {"this_property": ["Our DFT code, r²SCAN single point with Bader charges (24 atoms, 240 k-points, spin-polarised): 62 s on 16 vCPUs (AMD EPYC)."]}}